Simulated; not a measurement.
{"formula": "Sr3WO6", "space_group": "P2_1/c", "property": "doping limits", "method": {"name": "r²SCAN supercells of the charged native defects, at one k-point, corrected for their size, and set against HSE06's band edges", "program": "VASP 6.6.1, with our DFT code for the band edges and the permittivity, and pydefect 0.10.1 for the correction", "known_error": "Where two crystals' limits differed by 0.75 eV or more, the one with the lower value had reached the higher measured carrier density in 26 of 26 p-type pairs, mostly against three oxides, and 36 of 47 n-type ones, and in wide gaps the limits can be too hopeful by 0.7 eV or more."}, "notes": ["The limits are from vacancies of Sr, W and O; the vacancy of a whole WO₆ ion; interstitial Sr, W and O; the antisites O on Sr, O on W, Sr on O, W on O, W on Sr and Sr on W. Net charges are in brackets, with any spin. With its electrons paired, each is taken at its usual charges, or, if it has none, at growing charges of both signs, up to one that is too great for it, and beyond 4 only as far as its ions' full charges lead. Unpaired electrons are tried where one of those states has a level for them. A listed state needn't be the defect's stable one anywhere in the gap, and at a high charge may include carriers that the host traps beside it. No molecular ion was calculated as an interstitial. The supercell has 80 atoms, and its images lie 11.6 Å apart. There, at one mean-value k-point, away from Γ, VASP relaxed 89 defect structures with PBEsol, and then, with r²SCAN, each defect's best at each charge that it held. A relaxation stops, often at its first step in the second functional, once it is predicted to gain under 4 meV more in the first or 8 meV in the second, and that gain is counted. One that runs out of steps may have up to 50 meV left. The size correction (after Kumagai and Oba) uses a static permittivity of 18 to 25 by axis.", "A limit is the Fermi level at which the first of these native defects costs nothing, and says nothing of whether a dopant dissolves or is shallow.", "The remaining notes are on the crystal's structure and ground state.", "In a wide-gap oxide of Ti, V, Nb, Ta, Mo or W, the gap in r²SCAN is typically 0 to 15% below the measured edge of absorption, by our tests."], "caution": "Some of these results are doubtful; see the notes after them.", "structure": {"cell": {"a": 5.821, "b": 6.07, "c": 10.18, "beta": 124.89}, "sites": [["Sr", "2a", 0, 0, 0], ["Sr", "4e", 0.2314, 0.0519, 0.7454], ["W", "2d", 0.5, 0, 0.5], ["O", "4e", 0.1858, 0.1731, 0.4552], ["O", "4e", 0.2697, 0.7371, 0.4355], ["O", "4e", 0.385, 0.0467, 0.2828]], "relaxed_in": "r²SCAN", "starting_structure": "a calculated one from the Materials Project"}, "values": {"host_band_gap_eV": 4.53, "p_type_limit_above_valence_band_eV": null, "n_type_limit_below_conduction_band_eV": 0.26, "growth_for_these_limits": "the best for each doping", "are_only_lower_bounds": true}, "ground_state": {"method": "r²SCAN", "program": "our DFT code", "energy_above_hull_meV_per_atom": 6, "magnetic_order": "none"}, "notes_on_the_results": {"notes": ["Aligned by the mean electrostatic potential, HSE06's valence-band top lies 0.74 eV below r²SCAN's, and its conduction-band bottom 0.38 eV above r²SCAN's, whose gap is 3.41 eV with the supercell's settings. These values leave out spin–orbit coupling, which narrows the ground state's gap by 0.05 eV. HSE06 can make a gap this wide too narrow, and both limits too hopeful. In our tests the limits were up to 0.7 eV too hopeful in main-group oxides and nitrides, and the gaps fell shortest in salts, while those of titanates and a tantalate were about right. The chemical potentials are bounded by the crystal's competing phases, calculated in our DFT code with r²SCAN at 0 K, and by O₂ at 1000 K and 1 bar, with free energies from CODATA and the NIST-JANAF tables. Any lower form of its own formula is ignored.", "p-type limit: not settled, since the whole cell rearranged around one form of the O vacancy (2+), which might pin first. The structures that did settle put it at 1.47 eV or more, counted from the valence-band top into the gap. With the Fermi level at that value, W on Sr (4+) costs nothing. This is with chemical potentials, counted from the elements at 0 K, of −4.85 eV for Sr, −8.72 eV for W and −1.10 eV for O, in equilibrium with O₂ gas at 1000 K and 1 bar and solid SrO from the Materials Project.", "In that growth, with the Fermi level at the valence-band top, the formation energies, in the order in which the donors would pin it, are −5.87 eV for W on Sr (4+), −2.34 eV for the O vacancy (2+), 5.05 eV for W on O (4+), 1.54 eV for the O vacancy (+, spin 1/2), 5.77 eV for Sr on O (2+) and 10.48 eV for W on O (2+). For the WO₆ vacancy (6+), interstitial Sr (2+), interstitial W (6+), O on Sr (2+), O on Sr (+), O on W (2+), a lower form of Sr on O (2+), Sr on O (4+), Sr on O (3+), Sr on O (+), a lower form of W on O (2+), a lower form of W on O (4+), W on O (6+), W on O (8+), W on O (3+) and W on O (5+) there is only a rough estimate from PBEsol, by which each would pin the Fermi level later. W on Sr (4+) has 6 O at 1.94 to 2.01 Å, where Sr had 6 O at 2.42 to 2.48 Å.", "n-type limit: 0.26 eV, counted from the conduction-band bottom into the gap. With the Fermi level there, the Sr vacancy (2−) costs nothing. By HSE06's edges that is too near the edge to tell whether n-type doping is hindered. This is in the growth that favours n-type doping most, with chemical potentials, counted from the elements at 0 K, of −1.94 eV for Sr, 0.00 eV for W and −4.01 eV for O, in equilibrium with elemental W and solid SrO from the Materials Project.", "In that growth, with the Fermi level at the conduction-band bottom, the formation energies, in the order in which the acceptors would pin it, are −0.51 eV for the Sr vacancy (2−), 2.28 eV for O on Sr (4−), 1.38 eV for interstitial O (2−), 4.60 eV for O on Sr (2−), 2.96 eV for interstitial O (−, spin 1/2), 9.15 eV for W on O (2−), 7.05 eV for O on Sr (−, spin 1/2) and 8.36 eV for W on O (−, spin 1/2). Where a defect costs more at a greater charge, by these energies it never takes that charge with the Fermi level in the gap. For the W vacancy (6−), a lower form of interstitial O (2−), a lower form of O on Sr (4−), O on Sr (3−), O on W (2−), O on W (4−), O on W (6−), O on W (8−) and Sr on W (4−) there is only a rough estimate from PBEsol, by which each would pin the Fermi level later. Around the Sr vacancy (2−), its 6 nearest O (at first 2.42 to 2.48 Å away) move about 0.05 Å outwards.", "O on Sr (4+), O on Sr (3+), O on W (4+) and W on Sr (5+) are left out, since each doesn't hold that charge here, and takes electrons from the valence band or from distant atoms. Sr on O (2−), Sr on O (−), W on O (4−) and W on O (3−) are left out, since each doesn't hold that charge here, and gives electrons to the conduction band or to distant atoms. Whether a defect holds a charge was tested only in PBEsol or r²SCAN, so a state that is left out might be held with the Fermi level between r²SCAN's band edge and HSE06's. The n-type limit lies beyond r²SCAN's own band edge, so such a state could pin the Fermi level sooner. One of the runs for each of O on W (2+), O on W (2−) and O on W (6−) gave no usable energy, so a cheaper form may have been missed. A hole or an electron in a wide orbital that is made of a band's own states is taken to move with that band's edge from r²SCAN to HSE06. The formation energies above include that change, which is 0.76 eV for W on O (2−).", "A self-trapped electron in the perfect crystal, which isn't counted here, costs nothing with the Fermi level 0.40 eV below the conduction-band bottom, so by this method it pins the Fermi level there first.", "The remaining notes are on the crystal's structure and ground state.", "The crystal lies 6 meV per atom above another structure of this formula, one from the Materials Project in space group P1."]}, "run_times": {"this_property": ["Our DFT code, r²SCAN single point (20 atoms, 36 k-points): 14 s on 4 vCPUs (AMD EPYC).", "Our DFT code, HSE06 single point with band energies (20 atoms, 24 k-points, bands at 5 k-points): 94 s on 16 vCPUs (AMD EPYC).", "Our DFT code, r²SCAN single point with band energies (20 atoms, 64 k-points, bands at 4 k-points): 21 s on 4 vCPUs (AMD EPYC).", "Our DFT code, r²SCAN DFPT Γ-point phonons, permittivity and Born charges with their ground state (20 atoms, 36 k-points, further k-points of its own for the field's response): 51 s on 16 vCPUs (AMD EPYC).", "pydefect, finite-size charge corrections, 106 runs: 2 to 5 s each on 4 vCPUs, summing to 3.9 min.", "Its runs, timed or not, include those on the perfect crystal, and any on an element, but not those behind its hull of competing phases."]}}